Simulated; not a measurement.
{"formula": "LiCaN", "space_group": "Pnma", "property": "elastic stiffness", "method": {"name": "r²SCAN, from the stresses under strains of about 1% with the atoms relaxed, at 0 K", "program": "dft", "known_error": "In our tests of r²SCAN on semiconductors and insulators without moments, the bulk modulus was typically 6% from the measured one (167 crystals), and the shear modulus 4%, mostly too high (57)."}, "notes": ["The constants are the independent ones, in Voigt's notation, with x along a and y in the plane of a and b.", "The first three moduli are a polycrystal's, as Hill's means of Reuss's and Voigt's bounds, and they give the sound speeds and the Debye temperature. The hydrostatic bulk modulus is a single crystal's, in the limit of zero pressure. The minimum conductivity is Cahill's estimate of what vibrations alone would carry in the same solid fully disordered, at high temperature, and isn't the crystal's.", "An elastically stable crystal can still have unstable vibrations.", "The remaining notes are on the crystal's structure and ground state.", "The gap in r²SCAN is typically 20 to 30% too narrow, by our tests."], "values": {"bulk_modulus_GPa": 75.3, "shear_modulus_GPa": 43.4, "young_modulus_GPa": 109, "poisson_ratio": 0.26, "elastically_stable": true, "elastic_constants_GPa": {"C11": 129, "C12": 43.1, "C13": 59.6, "C22": 148, "C23": 33.5, "C33": 128, "C44": 44.1, "C55": 45.0, "C66": 40.8}, "density_g_per_cm3": 2.39, "hydrostatic_bulk_modulus_GPa": 75.3, "bulk_modulus_bounds_GPa": [75.3, 75.3], "shear_modulus_bounds_GPa": [42.8, 43.9], "universal_anisotropy_index": 0.13, "bulk_over_shear_modulus": 1.74, "young_moduli_along_x_y_z_GPa": [95.9, 132, 99.3], "linear_compressibilities_along_x_y_z_per_TPa": [4.05, 4.51, 4.74], "longitudinal_sound_speed_km_per_s": 7.46, "transverse_sound_speed_km_per_s": 4.26, "mean_sound_speed_km_per_s": 4.73, "debye_temperature_K": 583, "minimum_lattice_thermal_conductivity_W_per_m_K": 1.5}, "structure": {"cell": {"a": 8.453, "b": 3.643, "c": 5.507}, "sites": [["Li", "4c", 0.047, 0.25, 0.074], ["Ca", "4c", 0.156, 0.25, 0.5255], ["N", "4c", 0.4075, 0.25, 0.7393]], "relaxed_in": "r²SCAN", "starting_structure": "a calculated one from the Materials Project"}, "ground_state": {"method": "r²SCAN", "program": "dft", "energy_above_hull_meV_per_atom": 0, "magnetic_order": "none"}, "run_times": {"this_property": ["r²SCAN relaxation in a fixed cell for the elastic constants, 6 runs (12 atoms, 120 k-points, 4 steps): 12 to 29 s each on 4 vCPUs, summing to 93 s."]}}